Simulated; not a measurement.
{"step": "Si–Cl + H₂O → Si–OH + HCl", "site": "a dangling bond on Si, backed by two O and one Si", "place": "0.9 Å into the amorphous SiO₂ from interface 1, Si(001) under SiO₂", "stack": "SiO₂ on Si(001) (model 2)", "series": ["water at one passivated site (at H134, a dangling bond on Si, backed by two O and one Si) in a stack of SiO₂ on Si(001) (model 2), by the passivant", "the step X–Cl + H₂O → X–OH + HCl (X is the site's own atom), at the dangling bonds in a stack of SiO₂ on Si(001) (model 2)"], "model": "The clean cell has 257 atoms and is 12.2 × 12.2 Å in the plane. It repeats 18 Å of Si and 12 Å of amorphous SiO₂, with no vacuum. In the plane the Si has r²SCAN's lattice constant (a = 5.444 Å). The film is one small, fully bonded network of about 2.2 g/cm³, which stands in for the glass. The channel's atoms with one, two and three bonds to O number 5, 4 and 3 at interface 1, and 3, 4 and 5 at interface 2. The cell is one of 48 networks that were annealed by switching bonds under a model of springs, with six H atoms on chosen sorts of site. The learned potential PET-MAD relaxed the lowest, and r²SCAN chose among eight for a low energy, a clean gap, a small field in the channel and a usual density. The cell was aged until 47 anneals and pushes with PET-MAD proposed nothing that r²SCAN put 0.01 eV lower. r²SCAN then relaxed its atoms and its period. A real interface has many local structures, and this is only one.", "method": "Plane-wave PAW DFT in our DFT code, with waves that fade out about a cutoff of 510 eV and end at 561, the one k-point (¼, ¼, ¼) and 0.01 eV of Gaussian smearing. A model of springs sketched routes for this step, with its possible partners and the sides from which they meet. A learned potential followed those, and proposed 4 routes. The meta-GGA r²SCAN took a single point at each one's top, and relaxed the ends of each, with all atoms free in a fixed lattice. It ran a climbing-image nudged elastic band of five inner images on 1 of them. The screened hybrid HSE06 then relaxed that route's ends and band again. The values in the double range-separated hybrid HISS are single points on HSE06's structures. The values in r²SCAN+rVV10 and the GGA RPBE are single points on r²SCAN's structures. The periodic images of each stage's fitted dipole are removed by this study's own model of layered dielectrics. Every functional's start, top and end were solved with a search for lower electronic states. This is one step at one site of one model, and another mechanism can be lower. The energies have no vibrations, tunnelling or temperature.", "known_errors": "Against 10 measured activation energies of H₂'s reaction with dangling bonds and of the H's loss, with zero-point terms, HSE06 was 0.35 eV off on average (16% of their size). That missed our marks, but beat predicting no change between like cases. The others' mean misses were: HISS 0.36 eV (17%), r²SCAN 0.39 eV (18%). At the Si and Ge of a channel, its barriers counted from H₂ in the gas were on average 0.33 eV too low (21%), and its energies to free an H atom 0.48 eV too high (18%). Some of the measured barriers count from H₂ dissolved in the oxide, which could move that first error by 0.1 eV (6%) either way. Those are all in Si, SiGe, SiC or SiO₂, and no other material's, passivant's or step's energy was checked. In 162 cases drawn at random, a wider search from another seed found a top over 0.1 eV lower in r²SCAN for 11, by up to 1.05 eV (65% of its barrier). In 124 cases, VASP's r²SCAN barrier on the same structures differed by 0.01 eV on average (0.9%). A site alone was relaxed once from the clean stack's structure, with no search for lower forms. ", "conventions": "The reaction energy is the end's less the start's. Each is this route's own local minimum, with the reactants or the products side by side, and their lowest form can lie well under it. Atoms keep their numbers in the clean stack, but for added ones and the site's own H, which follow those, and z runs across the layers. Each near atom is given in one periodic image, so a bond may cross the cell's edge. An IAO charge is an atom's charge in our DFT code's intrinsic atomic orbitals.", "bonds_in_HSE06": {"broken": ["Si133–Cl258", "O259–H261"], "formed": ["Si133–O259", "Cl258–H261"]}, "barrier_eV": {"HSE06": 1.45, "HISS": 1.53, "r²SCAN": 1.43, "r²SCAN+rVV10": 1.42, "RPBE": 1.56}, "reverse_barrier_eV": {"HSE06": 1.66, "HISS": 1.77, "r²SCAN": 1.65, "r²SCAN+rVV10": 1.63, "RPBE": 1.7}, "reaction_energy_eV": {"HSE06": -0.21, "HISS": -0.24, "r²SCAN": -0.22, "r²SCAN+rVV10": -0.21, "RPBE": -0.14}, "eV over the neutral passivated site alone and H₂O in the gas": {"start": {"HSE06": -0.03, "HISS": -0.08, "r²SCAN": -0.24, "r²SCAN+rVV10": -0.44, "RPBE": 0.28}, "top": {"HSE06": 1.43, "HISS": 1.45, "r²SCAN": 1.18, "r²SCAN+rVV10": 0.97, "RPBE": 1.84}, "end": {"HSE06": -0.24, "HISS": -0.31, "r²SCAN": -0.47, "r²SCAN+rVV10": -0.66, "RPBE": 0.14}}, "agreement_of_the_functionals": {"spread_of_the_barrier": "0.14 eV, or 10% of HSE06's barrier", "all_give_the_reaction_energy_one_sign": true}, "paths": {"HSE06": {"distance_along_it_angstrom": [0.0, 2.52, 5.69, 8.07, 10.36, 12.61, 14.57], "uncorrected_energy_eV": [0.0, 0.11, 0.51, 0.96, 1.45, 0.12, -0.21], "lengths_angstrom": {"Si133–Cl258": [2.07, 2.08, 2.08, 2.11, 2.7, 3.86, 4.07], "Si133–O259": [5.99, 5.56, 4.18, 3.2, 1.89, 1.66, 1.64], "Cl258–H261": [4.06, 3.53, 2.34, 2.28, 1.78, 1.3, 1.3], "O259–H261": [0.96, 0.96, 0.96, 0.96, 1.03, 1.75, 1.84]}}, "r²SCAN": {"distance_along_it_angstrom": [0.0, 2.38, 5.17, 7.6, 10.04, 13.5, 13.88], "uncorrected_energy_eV": [0.0, 0.12, 0.53, 0.93, 1.43, -0.17, -0.22], "lengths_angstrom": {"Si133–Cl258": [2.08, 2.09, 2.1, 2.11, 2.7, 4.07, 4.08], "Si133–O259": [6.01, 5.45, 4.2, 3.27, 1.91, 1.65, 1.65], "Cl258–H261": [4.0, 3.3, 2.25, 2.32, 1.79, 1.3, 1.3], "O259–H261": [0.96, 0.96, 0.96, 0.96, 1.03, 1.83, 1.86]}}}, "hydrogen's_vibrations_in_r²SCAN": {"moving_atoms_with_all_others_held": ["H261"], "harmonic_modes_per_cm": {"start": [338, 1119, 3717], "top": [805, 1219, 2441], "end": [418, 517, 2585]}, "note": "The top's unstable mode needs atoms that are held here, so it isn't among these, and the top's zero-point term keeps a mode too many.", "zero_point_energy_to_add_eV": {"barrier": {"H": -0.044, "D": -0.031}, "reverse_barrier": {"H": 0.059, "D": 0.042}, "reaction_energy": {"H": -0.103, "D": -0.073}}}, "rates": {"about": "Estimates as (kT/h) exp(−barrier/kT), with any zero-point term above, and with no entropy or tunnelling. They are for atoms that already lie as at that end, so the supply of a reactant isn't in them. A barrier under 0.15 eV has none, nor has a path with no top between its ends, or an end that is held or that lies over a dip. The isotope ratio is from the harmonic partition functions of the modes above. An error of 0.1 eV is a factor of 18 at 125 °C, and of 6 at 400 °C.", "forward at 125 °C": {"log10_per_second": {"HSE06": -4.9, "HISS": -5.9, "r²SCAN": -4.6, "r²SCAN+rVV10": -4.5, "RPBE": -6.3}, "spread_in_decades": 1.8, "rate_over_that_with_D_for_every_moving_H": 1.6}, "forward at 400 °C": {"log10_per_second": {"HSE06": 2.6, "HISS": 2.0, "r²SCAN": 2.8, "r²SCAN+rVV10": 2.8, "RPBE": 1.8}, "spread_in_decades": 1.0, "rate_over_that_with_D_for_every_moving_H": 1.4}, "reverse at 125 °C": {"log10_per_second": {"HSE06": -8.8, "HISS": -10.2, "r²SCAN": -8.7, "r²SCAN+rVV10": -8.5, "RPBE": -9.3}, "spread_in_decades": 1.7, "rate_over_that_with_D_for_every_moving_H": 0.7}, "reverse at 400 °C": {"log10_per_second": {"HSE06": 0.3, "HISS": -0.5, "r²SCAN": 0.4, "r²SCAN+rVV10": 0.5, "RPBE": 0.0}, "spread_in_decades": 1.0, "rate_over_that_with_D_for_every_moving_H": 0.9}}, "electrons_in_HSE06": {"gap of Si, eV": 1.13, "start": {"iao_charges": {"Cl258": -0.3, "O259": -0.78, "H260": 0.38, "H261": 0.4, "Si133": 1.28}, "localised orbitals over the valence edge of Si": [{"eV": -3.12, "spin": "both", "filling": 1.0, "largest_shares": {"O259": 0.6}}]}, "top": {"iao_charges": {"Cl258": -0.52, "O259": -0.67, "H260": 0.39, "H261": 0.37, "Si133": 1.4}, "localised orbitals over the valence edge of Si": [{"eV": -2.61, "spin": "both", "filling": 1.0, "largest_shares": {"Cl258": 0.33}}, {"eV": -2.54, "spin": "both", "filling": 1.0, "largest_shares": {"Cl258": 0.29}}]}, "end": {"iao_charges": {"Cl258": -0.25, "O259": -0.84, "H260": 0.39, "H261": 0.24, "Si133": 1.46}, "localised orbitals over the valence edge of Si": [{"eV": -3.1, "spin": "both", "filling": 1.0, "largest_shares": {"Cl258": 0.62}}, {"eV": -3.04, "spin": "both", "filling": 1.0, "largest_shares": {"Cl258": 0.6}}]}}, "ends_in_HSE06": {"start": [{"atom": "Cl258", "bonds_angstrom": {"Si133": 2.072}}, {"atom": "O259", "bonds_angstrom": {"H261": 0.959, "H260": 0.96}, "bond_angles_degrees": [104.7]}, {"atom": "H260", "bonds_angstrom": {"O259": 0.96}}, {"atom": "H261", "bonds_angstrom": {"O259": 0.959}}, {"atom": "Si133", "bonds_angstrom": {"O234": 1.63, "O215": 1.635, "Cl258": 2.072, "Si126": 2.463}, "bond_angles_degrees": [100.7, 103.6, 110.8, 111.1, 114.5, 114.7]}], "end": [{"atom": "Cl258", "bonds_angstrom": {"H261": 1.299}}, {"atom": "O259", "bonds_angstrom": {"H260": 0.971, "Si133": 1.645}, "bond_angles_degrees": [117.8]}, {"atom": "H260", "bonds_angstrom": {"O259": 0.971}}, {"atom": "H261", "bonds_angstrom": {"Cl258": 1.299}}, {"atom": "Si133", "bonds_angstrom": {"O234": 1.63, "O215": 1.642, "O259": 1.645, "Si126": 2.463}, "bond_angles_degrees": [101.6, 106.1, 107.0, 109.4, 115.4, 115.9]}]}, "near_atoms_in_HSE06_angstrom": {"start": {"H261": [-2.66, -1.79, 2.17], "O259": [-3.56, -1.47, 2.28], "H260": [-4.11, -2.25, 2.17], "Cl258": [0.42, -0.39, -0.08], "Si133": [0.64, -1.2, -1.98], "O244": [0.38, 2.32, -1.09], "O234": [-0.37, -2.48, -1.88], "O197": [-2.15, 2.2, 0.93], "Si146": [-0.67, 2.15, -2.3], "O243": [-2.57, -2.24, -0.4], "O215": [2.2, -1.69, -2.01], "O220": [-2.16, 1.99, -1.69], "O233": [-3.43, 0.25, -0.21], "Si140": [1.45, 3.2, -0.29], "Si9": [-1.28, -3.17, -0.7], "H141": [1.26, 3.04, 1.16], "O246": [-0.39, -3.54, 0.61], "Si126": [0.06, 0.45, -3.71], "O203": [-0.38, -0.64, 3.68], "O211": [3.21, 0.67, -2.1], "Si1": [-3.73, -1.18, -0.84], "O250": [1.53, 1.1, 3.51], "Si153": [3.59, -0.86, -1.81], "O200": [2.97, 2.79, -0.67], "O225": [4.31, -0.91, -0.38], "O240": [4.04, 1.21, 2.53], "O231": [-1.14, -3.14, 3.66], "Si144": [-0.67, -1.92, 4.61], "O216": [1.56, -4.28, 2.29], "O202": [-5.22, -1.61, -0.38], "O251": [-3.34, 0.26, 4.67], "O256": [1.2, -2.85, -4.9], "Si170": [5.53, -1.61, 0.39], "O222": [5.59, -0.88, 1.84], "O180": [-3.48, -4.34, 3.77], "O198": [-5.54, -3.73, 2.48], "Si3": [-5.06, -4.13, 3.96], "O177": [-5.43, -2.91, 4.95]}, "top, those over 0.1 Å from the start": {"H261": [0.0, 0.0, 0.0], "O259": [-0.61, -0.17, -0.81], "H260": [-1.34, -0.75, -0.49], "Cl258": [1.56, -0.61, 0.61], "Si133": [0.62, -1.14, -1.87], "O234": [-0.26, -2.51, -1.71], "O243": [-2.46, -2.11, -0.34], "O246": [-0.44, -3.62, 0.7], "O225": [4.43, -0.86, -0.43], "O202": [-5.15, -1.69, -0.28]}, "end, those over 0.1 Å from the start": {"H261": [1.3, -1.02, 0.94], "O259": [0.39, -0.4, -0.54], "H260": [0.45, 0.57, -0.53], "Cl258": [2.16, -1.46, 1.8], "O244": [0.38, 2.21, -1.03], "O225": [4.41, -0.85, -0.43], "O216": [1.51, -4.45, 2.33]}}, "run_times": ["r²SCAN relaxation in our DFT code (257 atoms): 65 s on 16 vCPUs (AMD EPYC).", "r²SCAN single point with a search for lower states in our DFT code, 5 runs (257 to 260 atoms): 113 to 269 s each on 16 vCPUs (AMD EPYC, Intel Xeon).", "sketches of the reaction's routes from a model of springs: 5 s on 2 vCPUs (AMD EPYC).", "searches for saddles and their ends with a learned potential, and not DFT (260 atoms): 87 s on one shared H100.", "r²SCAN single point in our DFT code, 4 runs (260 atoms): 36 to 107 s each on 16 vCPUs (AMD EPYC 9755, AMD EPYC 9R45).", "r²SCAN relaxation of a reaction's end in our DFT code, 9 runs (257 to 260 atoms): 75 to 485 s each on 16 vCPUs (AMD EPYC, AMD EPYC 9755, Intel Xeon).", "r²SCAN elastic band in our DFT code (260 atoms): 2,711 s on 16 vCPUs (Intel Xeon).", "HSE06 relaxation in our DFT code (257 atoms): 22 s on one H200.", "HSE06 single point with a search for lower states in our DFT code (257 atoms): 37 s on one H200.", "HSE06 relaxation of a reaction's end in our DFT code, 2 runs (260 atoms): 348 to 442 s each on 16 vCPUs (AMD EPYC, Intel Xeon).", "HSE06 elastic band in our DFT code (260 atoms): 7,665 s on 32 vCPUs (AMD EPYC 9755).", "HSE06 single point with a search for lower states in our DFT code, 3 runs (260 atoms): 35 to 36 s each on one H100.", "HSE06 relaxation of a reaction's end in our DFT code (257 atoms): 14 s on one H200.", "HSE06 single point with a search for lower states in our DFT code (257 atoms): 1,160 s on 32 vCPUs (Intel Xeon).", "HISS single point with a search for lower states in our DFT code, 3 runs (260 atoms): 50 to 51 s each on one H100.", "HISS single point with a search for lower states in our DFT code (257 atoms): 46 s on one H200.", "HISS single point with a search for lower states in our DFT code (257 atoms): 672 s on 32 vCPUs (AMD EPYC).", "RPBE single point with a search for lower states in our DFT code, 5 runs (257 to 260 atoms): 91 to 165 s each on 16 vCPUs (AMD EPYC, Intel Xeon).", "r²SCAN+rVV10 single point with a search for lower states in our DFT code, 5 runs (257 to 260 atoms): 93 to 286 s each on 16 vCPUs (AMD EPYC, AMD EPYC 9755, Intel Xeon).", "r²SCAN displacements of hydrogen in our DFT code, 3 runs (260 atoms): 193 to 297 s each on 16 vCPUs (AMD EPYC, Intel Xeon)."]}